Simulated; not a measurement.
{"material": "Si₀.₅Ge₀.₃₇₅Sn₀.₁₂₅/Si₀.₅Ge₀.₅ on Si₀.₅Ge₀.₅(001)", "family": "junctions of silicon, germanium and tin", "design": {"substrate": "Si0.5Ge0.5", "face": "001", "first": "Si0.5Ge0.375Sn0.125", "second": "Si0.5Ge0.5"}, "junction": "Si₀.₅Ge₀.₃₇₅Sn₀.₁₂₅/Si₀.₅Ge₀.₅ on Si₀.₅Ge₀.₅(001)", "substrate": "Si0.5Ge0.5", "face": "001", "method": "VASP. Each layer is strained to the substrate's lattice and relaxed in r²SCAN+rVV10. Its band edges are HSE06's, plus the shift that spin–orbit coupling gives the valence edge in r²SCAN. A superlattice of the two, relaxed in r²SCAN, lines them up. An alloy's conduction edge is the centre of its lowest unfolded valley. Its valence edge comes from the centre of its cell's three top levels, split again by the standard three-band formula, with its parents' calculated splitting under this strain and the cell's own strength of spin–orbit coupling.", "check_against_measurements": {"summary": "Against 19 measured junctions on (001), the barrier for holes missed by 0.10 eV on average, which passed narrowly. Most were measured by only one laboratory each, 17 have pure silicon as one side, and only three differ in tin, by up to 10%. The four barriers for electrons all join silicon to alloys with at most 35% germanium, so those in germanium-rich or tin alloys are unchecked, as are junctions of germanium with its tin alloys, the (110) face and the gaps.", "properties": {"barrier for holes": {"bar": "met", "least_change_taken_as_resolved": "0.2 eV"}, "barrier for electrons": {"bar": "missed, with only four measured junctions against the six needed, though those were 0.05 eV off on average", "least_change_taken_as_resolved": "0.2 eV"}}}, "limits": "The atoms are at rest and the interfaces abrupt. Each layer is taken as coherent and uniform, whether or not it could be grown so. This method's gaps are mostly too small, by up to about 0.3 eV in cubic III–V compounds, 0.5 in cubic II–VI ones and 0.9 in ZnO, so it can close a narrow gap that is really open. Against the centre of the top levels in cells of 256 atoms, in r²SCAN without spin–orbit coupling, an alloy's valence edge was mostly within 0.04 eV, but up to 0.12 too low in alloys of very unlike anions, whose highest, partly localised level lay up to 0.18 above it. The small cell also mixes the valleys, so the conduction edge can lie 0.3 eV above the cell's lowest level, and is then uncertain by about 0.1.", "definition": "A barrier is the step in energy that a carrier meets in passing from the first layer into the second, as the mean of the superlattice's two interfaces. For electrons it is the second layer's conduction edge less the first's, and for holes the first layer's valence edge less the second's.", "barriers_eV": {"HSE06": {"electrons": 0.02, "holes": 0.234}, "HSE06 with spin–orbit coupling": {"electrons": 0.02, "holes": 0.258}}, "alignment_as_calculated": "of type I, with both carriers in the first layer, though its smaller barrier is near enough to zero for the method's error to change the type", "first_layer": {"material": "Si0.5Ge0.375Sn0.125", "cell": "one special quasirandom structure of 32 atoms", "unstrained_a_by_Vegards_law_A": 5.651, "mean_strain_in_plane_percent": -1.95, "strain_along_growth_axis_percent": 1.25, "mean_tensile_stress_in_plane_GPa": -2.9, "mean_bond_lengths_A": {"Ge–Ge": 2.443, "Ge–Sn": 2.571, "Si–Ge": 2.39, "Si–Si": 2.36, "Si–Sn": 2.525, "Sn–Sn": 2.698}, "band_gap_eV": {"HSE06": 0.772, "HSE06 with spin–orbit coupling": 0.69}, "HSE06_valleys_above_conduction_edge_eV": {"Δ": [0.01, 0.0, 0.18], "X": [0.1, 0.06, 0.24], "L": [0.47, 0.44, 0.44, 0.45], "Γ": [1.33]}, "splitting_of_top_two_valence_bands_from_its_parents_under_this_strain_eV": 0.111, "small_cells_own_highest_level_above_the_valence_edge_eV": 0.033, "structure_before_relaxing": {"cell_A": [[7.836, 0.0, 0.0], [0.0, 7.836, 0.0], [0.0, 0.0, 11.513]], "symbols": ["Ge", "Sn", "Ge", "Si", "Si", "Si", "Ge", "Si", "Ge", "Ge", "Si", "Si", "Si", "Ge", "Ge", "Si", "Ge", "Si", "Si", "Ge", "Si", "Si", "Ge", "Ge", "Si", "Ge", "Sn", "Sn", "Si", "Si", "Si", "Sn"], "positions_A": [[0.0, 0.0, 0.72], [1.959, 0.0, 2.159], [1.959, 1.959, 3.598], [0.0, 1.959, 5.037], [0.0, 0.0, 6.476], [1.959, 0.0, 7.915], [1.959, 1.959, 9.354], [0.0, 1.959, 10.793], [0.0, 3.918, 0.72], [1.959, 3.918, 2.159], [1.959, 5.877, 3.598], [0.0, 5.877, 5.037], [0.0, 3.918, 6.476], [1.959, 3.918, 7.915], [1.959, 5.877, 9.354], [0.0, 5.877, 10.793], [3.918, 0.0, 0.72], [5.877, 0.0, 2.159], [5.877, 1.959, 3.598], [3.918, 1.959, 5.037], [3.918, 0.0, 6.476], [5.877, 0.0, 7.915], [5.877, 1.959, 9.354], [3.918, 1.959, 10.793], [3.918, 3.918, 0.72], [5.877, 3.918, 2.159], [5.877, 5.877, 3.598], [3.918, 5.877, 5.037], [3.918, 3.918, 6.476], [5.877, 3.918, 7.915], [5.877, 5.877, 9.354], [3.918, 5.877, 10.793]]}, "structure_after_relaxing": {"cell_A": [[7.836, 0.0, 0.0], [0.0, 7.836, 0.0], [0.0, 0.0, 11.443]], "symbols": ["Ge", "Sn", "Ge", "Si", "Si", "Si", "Ge", "Si", "Ge", "Ge", "Si", "Si", "Si", "Ge", "Ge", "Si", "Ge", "Si", "Si", "Ge", "Si", "Si", "Ge", "Ge", "Si", "Ge", "Sn", "Sn", "Si", "Si", "Si", "Sn"], "positions_A": [[-0.095, 0.024, 0.554], [1.906, -0.007, 2.18], [1.925, 2.036, 3.733], [-0.044, 1.969, 5.063], [0.011, 0.027, 6.435], [1.925, 0.052, 7.843], [1.915, 1.932, 9.301], [-0.004, 1.97, 10.665], [0.004, 3.894, 0.616], [1.925, 3.899, 2.168], [1.829, 5.769, 3.636], [0.064, 5.859, 5.136], [-0.035, 3.887, 6.432], [1.922, 3.866, 7.837], [1.856, 5.906, 9.199], [-0.05, 5.87, 10.642], [4.018, 0.112, 0.733], [5.936, 0.152, 2.084], [5.934, 1.936, 3.604], [3.985, 1.964, 5.07], [3.919, 0.104, 6.584], [5.921, 0.009, 7.851], [5.919, 1.983, 9.261], [3.914, 2.003, 10.696], [3.893, 3.822, 0.787], [5.889, 3.771, 2.078], [5.98, 5.905, 3.495], [3.837, 5.872, 5.135], [3.962, 3.816, 6.574], [5.923, 3.916, 7.847], [5.984, 5.865, 9.154], [3.966, 5.851, 10.698]]}}, "second_layer": {"material": "Si0.5Ge0.5", "cell": "one special quasirandom structure of 32 atoms", "unstrained_a_by_Vegards_law_A": 5.541, "mean_strain_in_plane_percent": 0.0, "strain_along_growth_axis_percent": -0.26, "mean_tensile_stress_in_plane_GPa": 0.2, "mean_bond_lengths_A": {"Ge–Ge": 2.439, "Si–Ge": 2.396, "Si–Si": 2.359}, "band_gap_eV": {"HSE06": 1.027, "HSE06 with spin–orbit coupling": 0.968}, "HSE06_valleys_above_conduction_edge_eV": {"Δ": [0.06, 0.06, 0.0], "X": [0.2, 0.2, 0.13], "L": [0.46, 0.46, 0.46, 0.46], "Γ": [1.49]}, "splitting_of_top_two_valence_bands_from_its_parents_under_this_strain_eV": 0.0, "small_cells_own_highest_level_above_the_valence_edge_eV": 0.003, "structure_before_relaxing": {"cell_A": [[7.836, 0.0, 0.0], [0.0, 7.836, 0.0], [0.0, 0.0, 11.082]], "symbols": ["Ge", "Si", "Ge", "Ge", "Ge", "Ge", "Si", "Ge", "Si", "Si", "Si", "Ge", "Si", "Ge", "Ge", "Ge", "Ge", "Si", "Si", "Si", "Ge", "Ge", "Ge", "Si", "Si", "Si", "Ge", "Si", "Si", "Ge", "Si", "Si"], "positions_A": [[0.0, 0.0, 0.693], [1.959, 0.0, 2.078], [1.959, 1.959, 3.463], [0.0, 1.959, 4.848], [0.0, 0.0, 6.234], [1.959, 0.0, 7.619], [1.959, 1.959, 9.004], [0.0, 1.959, 10.389], [0.0, 3.918, 0.693], [1.959, 3.918, 2.078], [1.959, 5.877, 3.463], [0.0, 5.877, 4.848], [0.0, 3.918, 6.234], [1.959, 3.918, 7.619], [1.959, 5.877, 9.004], [0.0, 5.877, 10.389], [3.918, 0.0, 0.693], [5.877, 0.0, 2.078], [5.877, 1.959, 3.463], [3.918, 1.959, 4.848], [3.918, 0.0, 6.234], [5.877, 0.0, 7.619], [5.877, 1.959, 9.004], [3.918, 1.959, 10.389], [3.918, 3.918, 0.693], [5.877, 3.918, 2.078], [5.877, 5.877, 3.463], [3.918, 5.877, 4.848], [3.918, 3.918, 6.234], [5.877, 3.918, 7.619], [5.877, 5.877, 9.004], [3.918, 5.877, 10.389]]}, "structure_after_relaxing": {"cell_A": [[7.836, 0.0, 0.0], [0.0, 7.836, 0.0], [0.0, 0.0, 11.053]], "symbols": ["Ge", "Si", "Ge", "Ge", "Ge", "Ge", "Si", "Ge", "Si", "Si", "Si", "Ge", "Si", "Ge", "Ge", "Ge", "Ge", "Si", "Si", "Si", "Ge", "Ge", "Ge", "Si", "Si", "Si", "Ge", "Si", "Si", "Ge", "Si", "Si"], "positions_A": [[0.0, -0.0, 0.748], [1.976, -0.028, 2.099], [1.989, 1.974, 3.428], [-0.031, 1.99, 4.814], [-0.0, 0.0, 6.221], [1.977, 0.031, 7.628], [1.989, 1.977, 9.006], [0.031, 1.989, 10.385], [0.0, 3.918, 0.743], [1.973, 3.946, 2.046], [1.99, 5.862, 3.428], [0.031, 5.846, 4.814], [-0.0, 3.918, 6.218], [1.974, 3.888, 7.569], [1.989, 5.86, 9.006], [-0.031, 5.847, 10.385], [3.918, 0.0, 0.689], [5.86, 0.028, 2.099], [5.847, 1.974, 3.428], [3.946, 1.989, 4.813], [3.918, -0.0, 6.162], [5.859, -0.031, 7.628], [5.848, 1.976, 9.006], [3.89, 1.989, 10.383], [3.918, 3.918, 0.689], [5.863, 3.89, 2.046], [5.847, 5.862, 3.428], [3.89, 5.847, 4.813], [3.918, 3.918, 6.164], [5.862, 3.948, 7.569], [5.847, 5.859, 9.006], [3.946, 5.847, 10.383]]}}, "superlattice_before_relaxing": {"cell_A": [[7.836, 0.0, 0.0], [0.0, 7.836, 0.0], [0.0, 0.0, 33.744]], "symbols": ["Ge", "Sn", "Ge", "Si", "Si", "Si", "Ge", "Si", "Ge", "Ge", "Si", "Si", "Si", "Ge", "Ge", "Si", "Ge", "Si", "Si", "Ge", "Si", "Si", "Ge", "Ge", "Si", "Ge", "Sn", "Sn", "Si", "Si", "Si", "Sn", "Ge", "Sn", "Ge", "Si", "Ge", "Ge", "Si", "Si", "Ge", "Si", "Si", "Ge", "Si", "Ge", "Sn", "Sn", "Ge", "Si", "Ge", "Ge", "Ge", "Ge", "Si", "Ge", "Si", "Si", "Si", "Ge", "Si", "Ge", "Ge", "Ge", "Ge", "Si", "Si", "Si", "Ge", "Ge", "Ge", "Si", "Si", "Si", "Ge", "Si", "Si", "Ge", "Si", "Si", "Ge", "Si", "Ge", "Ge", "Si", "Si", "Si", "Ge", "Ge", "Si", "Si", "Si", "Si", "Si", "Ge", "Si"], "positions_A": [[7.741, 0.024, 0.554], [1.906, 7.829, 2.18], [1.925, 2.036, 3.733], [7.792, 1.969, 5.063], [0.011, 0.027, 6.435], [1.925, 0.052, 7.843], [1.915, 1.932, 9.301], [7.832, 1.97, 10.665], [0.004, 3.894, 0.616], [1.925, 3.899, 2.168], [1.829, 5.769, 3.636], [0.064, 5.859, 5.136], [7.801, 3.887, 6.432], [1.922, 3.866, 7.837], [1.856, 5.906, 9.199], [7.786, 5.87, 10.642], [4.018, 0.112, 0.733], [5.936, 0.152, 2.084], [5.934, 1.936, 3.604], [3.985, 1.964, 5.07], [3.919, 0.104, 6.584], [5.921, 0.009, 7.851], [5.919, 1.983, 9.261], [3.914, 2.003, 10.696], [3.893, 3.822, 0.787], [5.889, 3.771, 2.078], [5.98, 5.905, 3.495], [3.837, 5.872, 5.135], [3.962, 3.816, 6.574], [5.923, 3.916, 7.847], [5.984, 5.865, 9.154], [3.966, 5.851, 10.698], [7.741, 0.024, 11.997], [1.906, 7.829, 13.624], [1.925, 2.036, 15.177], [7.792, 1.969, 16.506], [0.004, 3.894, 12.059], [1.925, 3.899, 13.611], [1.829, 5.769, 15.08], [0.064, 5.859, 16.579], [4.018, 0.112, 12.176], [5.936, 0.152, 13.527], [5.934, 1.936, 15.048], [3.985, 1.964, 16.513], [3.893, 3.822, 12.23], [5.889, 3.771, 13.522], [5.98, 5.905, 14.939], [3.837, 5.872, 16.579], [0.0, 7.836, 17.913], [1.976, 7.808, 19.264], [1.989, 1.974, 20.593], [7.806, 1.99, 21.979], [7.836, 0.0, 23.386], [1.977, 0.031, 24.793], [1.989, 1.977, 26.171], [0.031, 1.989, 27.55], [0.0, 3.918, 17.908], [1.973, 3.946, 19.211], [1.99, 5.862, 20.593], [0.031, 5.846, 21.979], [0.0, 3.918, 23.383], [1.974, 3.888, 24.734], [1.989, 5.86, 26.171], [7.805, 5.847, 27.55], [3.918, 0.0, 17.854], [5.86, 0.028, 19.264], [5.847, 1.974, 20.593], [3.946, 1.989, 21.978], [3.918, 0.0, 23.327], [5.859, 7.806, 24.793], [5.848, 1.976, 26.172], [3.89, 1.989, 27.548], [3.918, 3.918, 17.854], [5.863, 3.89, 19.211], [5.847, 5.862, 20.593], [3.89, 5.847, 21.978], [3.918, 3.918, 23.329], [5.862, 3.948, 24.734], [5.847, 5.859, 26.171], [3.946, 5.847, 27.548], [0.0, 7.836, 28.966], [1.976, 7.808, 30.317], [1.989, 1.974, 31.645], [7.806, 1.99, 33.032], [0.0, 3.918, 28.96], [1.973, 3.946, 30.264], [1.99, 5.862, 31.646], [0.031, 5.846, 33.032], [3.918, 0.0, 28.907], [5.86, 0.028, 30.317], [5.847, 1.974, 31.646], [3.946, 1.989, 33.031], [3.918, 3.918, 28.907], [5.863, 3.89, 30.264], [5.847, 5.862, 31.645], [3.89, 5.847, 33.031]]}, "superlattice_after_relaxing": {"cell_A": [[7.836, 0.0, 0.0], [0.0, 7.836, 0.0], [0.0, 0.0, 33.744]], "symbols": ["Ge", "Sn", "Ge", "Si", "Si", "Si", "Ge", "Si", "Ge", "Ge", "Si", "Si", "Si", "Ge", "Ge", "Si", "Ge", "Si", "Si", "Ge", "Si", "Si", "Ge", "Ge", "Si", "Ge", "Sn", "Sn", "Si", "Si", "Si", "Sn", "Ge", "Sn", "Ge", "Si", "Ge", "Ge", "Si", "Si", "Ge", "Si", "Si", "Ge", "Si", "Ge", "Sn", "Sn", "Ge", "Si", "Ge", "Ge", "Ge", "Ge", "Si", "Ge", "Si", "Si", "Si", "Ge", "Si", "Ge", "Ge", "Ge", "Ge", "Si", "Si", "Si", "Ge", "Ge", "Ge", "Si", "Si", "Si", "Ge", "Si", "Si", "Ge", "Si", "Si", "Ge", "Si", "Ge", "Ge", "Si", "Si", "Si", "Ge", "Ge", "Si", "Si", "Si", "Si", "Si", "Ge", "Si"], "positions_A": [[7.749, 0.062, 0.624], [1.943, 7.835, 2.186], [1.96, 2.041, 3.731], [7.784, 1.97, 5.011], [0.01, 0.037, 6.405], [1.919, 0.056, 7.821], [1.914, 1.93, 9.278], [7.833, 1.966, 10.638], [0.01, 3.875, 0.711], [1.964, 3.907, 2.179], [1.84, 5.776, 3.637], [0.067, 5.864, 5.121], [7.798, 3.882, 6.4], [1.917, 3.866, 7.816], [1.852, 5.911, 9.174], [7.784, 5.874, 10.614], [3.999, 0.029, 0.635], [5.886, 0.145, 2.061], [5.889, 1.936, 3.577], [3.988, 1.966, 5.088], [3.92, 0.104, 6.585], [5.926, 0.011, 7.83], [5.921, 1.979, 9.24], [3.914, 1.997, 10.671], [3.891, 3.906, 0.718], [5.85, 3.792, 2.08], [5.974, 5.919, 3.498], [3.84, 5.877, 5.141], [3.966, 3.822, 6.574], [5.93, 3.915, 7.831], [5.989, 5.868, 9.127], [3.969, 5.858, 10.67], [7.74, 0.024, 11.972], [1.9, 7.818, 13.6], [1.909, 2.044, 15.123], [7.803, 1.997, 16.489], [0.003, 3.897, 12.015], [1.92, 3.9, 13.558], [1.825, 5.75, 15.045], [0.063, 5.816, 16.541], [4.022, 0.112, 12.164], [5.945, 0.157, 13.513], [5.946, 1.953, 15.02], [3.971, 1.994, 16.434], [3.894, 3.823, 12.192], [5.893, 3.77, 13.474], [5.986, 5.893, 14.9], [3.842, 5.834, 16.527], [0.022, 7.841, 17.862], [1.949, 7.852, 19.304], [1.951, 1.967, 20.678], [7.795, 1.982, 22.065], [7.838, -0.02, 23.427], [1.983, 0.026, 24.816], [1.99, 1.974, 26.188], [0.035, 1.988, 27.575], [-0.009, 3.891, 17.896], [1.954, 3.883, 19.246], [1.987, 5.853, 20.576], [0.044, 5.843, 21.995], [-0.001, 3.928, 23.42], [1.98, 3.889, 24.755], [1.99, 5.861, 26.192], [7.804, 5.851, 27.568], [3.913, 0.108, 17.965], [5.902, 0.026, 19.278], [5.886, 1.955, 20.637], [3.955, 1.979, 21.993], [3.919, -0.008, 23.342], [5.855, 7.797, 24.819], [5.848, 1.976, 26.192], [3.885, 1.989, 27.565], [3.942, 3.797, 17.983], [5.899, 3.871, 19.27], [5.859, 5.863, 20.614], [3.886, 5.845, 21.978], [3.922, 3.916, 23.338], [5.858, 3.956, 24.758], [5.842, 5.858, 26.196], [3.944, 5.849, 27.56], [-0.006, 7.833, 28.996], [1.986, 7.794, 30.327], [2.009, 1.974, 31.611], [7.819, 1.994, 32.943], [0.005, 3.926, 28.976], [1.979, 3.97, 30.283], [1.995, 5.872, 31.702], [-0.006, 5.863, 33.043], [3.917, -0.006, 28.914], [5.842, 0.03, 30.339], [5.82, 2.001, 31.639], [3.922, 2.015, 33.043], [3.908, 3.927, 28.91], [5.852, 3.893, 30.247], [5.831, 5.842, 31.643], [3.916, 5.84, 33.086]]}, "run_times": ["r²SCAN+rVV10 relaxation of a strained layer in VASP, 2 runs (32 atoms): 937 to 1,416 s each on 16 vCPUs (AMD EPYC).", "r²SCAN and HSE06 levels of a strained layer in VASP, 2 runs (32 atoms): 923 to 1,990 s each on 16 vCPUs (AMD EPYC).", "r²SCAN levels of a strained layer, without and with spin–orbit coupling, in VASP, 2 runs (32 atoms): 417 to 814 s each on 16 vCPUs (AMD EPYC).", "r²SCAN relaxation of the superlattice in VASP (96 atoms): 831 s on 60 vCPUs (Intel Xeon)."]}